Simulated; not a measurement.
{"formula": "Pd2Al", "space_group": "Pnma", "property": "relaxed structure and ground state", "method": {"name": "LDA", "program": "dft", "in_general": "The crystal is relaxed with density functional theory in a plane-wave PAW code, using LDA, the local density approximation, with spin. DFT starts from a learned potential's guess (PET-MAD or PET-OMat) where that lies near the starting structure, and from the starting structure too where the guess goes far. A few collinear magnetic orders are tried wherever a moment survives, and the relaxation keeps the starting symmetry unless such an order lowers it. All this is at 0 K, for perfectly ordered crystals, without zero-point energy, spin–orbit coupling, a Hubbard U or long-range dispersion forces.", "caveats": ["Its PAW files were made for PBE, and in tests two programs' LDA formation energies typically differed by 0.01 eV per atom, and by 0.02 in oxides."]}, "values": {"volume_Å3_per_atom": 13.76, "density_g_per_cm3": 9.65, "formation_energy_eV_per_atom": -0.869, "band_gap_eV": 0.0, "magnetic_order": "none"}, "structure": {"cell": {"a": 5.34, "b": 4.021, "c": 7.692}, "sites": [["Pd", "4c", 0.0417, 0.25, 0.2134], ["Pd", "4c", 0.1662, 0.25, 0.567], ["Al", "4c", 0.1945, 0.25, 0.8958]], "relaxed_in": "LDA", "starting_structure": "a calculated one from the Materials Project", "before_relaxation": {"space_group": "Pnma", "cell": {"a": 5.42, "b": 4.072, "c": 7.813}, "sites": [["Pd", "4c", 0.0426, 0.25, 0.2118], ["Pd", "4c", 0.1658, 0.25, 0.5661], ["Al", "4c", 0.1946, 0.25, 0.8949]]}}, "notes_on_the_results": {"notes": ["Relaxed Pd₂Al: space group Pnma, 12 atoms in the primitive cell, 13.76 Å³ per atom, 9.65 g/cm³", "Neighbours: Pd1 has 5 Al (2 at 2.52, 1 at 2.58 and 2 at 2.83 Å) and 8 Pd at 2.73 to 2.95 Å. Pd2 has 5 Al (2 at 2.52, 2 at 2.53 and 1 at 2.84 Å) and 8 Pd at 2.78 to 2.95 Å. Al has 10 Pd at 2.52 to 2.84 Å. The shortest Al–Al distance is 3.31 Å.", "Formation energy: −0.869 eV per atom, from fcc Pd (space group Fm-3m) and fcc Al (space group Fm-3m).", "Magnetism: no moments. No lower state came from starting with parallel spins.", "Band gap (LDA): none, so it is a metal. The density of states at the Fermi level, averaged over about 0.1 eV, is 0.38 per eV per atom."]}, "run_times": {"this_calculation": ["LDA single point, 5 runs (12 atoms): from 8 s (210 k-points, spin-polarised, light settings) to 36 s (540 k-points) on 4 vCPUs (AMD EPYC), summing to 94 s.", "LDA relaxation, 2 runs (12 atoms): 7 s (240 k-points, 6 steps) and 17 s (540 k-points, 4 steps) on 16 vCPUs.", "LDA single point with band energies (12 atoms, 280 k-points, bands at 250 k-points): 11 s on 16 vCPUs (Intel Xeon).", "Together these used 16 vCPU-minutes."]}}